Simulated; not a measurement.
{"formula": "RbY(SeO3)Cl2", "space_group": "P-1", "property": "large polarons", "method": {"name": "r²SCAN, by Fröhlich's model and Feynman's solution of it, from the band masses, the Born charges and the vibrations at Γ", "program": "dft", "known_error": "In our tests on six simple semiconductors and halides, the electrons' coupling lay within 20% of the value that follows from measurements in five (listed by Devreese, arXiv:cond-mat/0004497) and was half of it in CuCl (whose measured phonon we took from memory), and holes, edges of d or f bands and compounds of Pb, Bi or Po weren't tested."}, "notes": ["Spin–orbit coupling is left out. Where an edge is made of the levels of Se, other than s levels, it can change that carrier's mass severalfold, and the other values change with the mass.", "Masses are in electron masses, at the polar phonons' energy from each band edge, and α is the Fröhlich coupling. The model leaves out short-range forces, which can trap a carrier whatever its α.", "Here k is in the reciprocal vectors of the cell that is given.", "The remaining notes are on the crystal's structure and ground state.", "The gap in r²SCAN is typically 20 to 30% too narrow, by our tests."], "caution": "Some of these results are doubtful; see the notes after them.", "structure": {"cell": {"a": 6.585, "b": 6.991, "c": 8.833, "alpha": 80.98, "beta": 74.71, "gamma": 88.88}, "sites": [["Rb", "2i", 0.2349, 0.2188, 0.3847], ["Y", "2i", 0.1399, 0.7529, 0.9804], ["Se", "2i", 0.3689, 0.2601, 0.9117], ["Cl", "2i", 0.1048, 0.6875, 0.2889], ["Cl", "2i", 0.2438, 0.8293, 0.6654], ["O", "2i", 0.1829, 0.0765, 0.985], ["O", "2i", 0.1858, 0.4301, 0.9708], ["O", "2i", 0.4969, 0.7592, 0.9499]], "relaxed_in": "r²SCAN", "starting_structure": "a calculated one from the Materials Cloud three-dimensional crystals database, as copied in the data set Massive Atomic Diversity"}, "values": {"electron_frohlich_coupling": 16.1, "electron_polaron_binding_meV": null, "electron_polaron_mass_m_e": null, "hole_frohlich_coupling": 12.8, "hole_polaron_binding_meV": null, "hole_polaron_mass_m_e": null, "mean_longitudinal_polar_phonon_meV": 32}, "ground_state": {"method": "r²SCAN", "program": "dft", "energy_above_hull_meV_per_atom": 0, "magnetic_order": "none"}, "notes_on_the_results": {"notes": ["ε∞ is 2.65 and ε₀ is 7.12, and 1/ε∞ − 1/ε₀, as a mean over directions, is 0.234. The longitudinal polar modes that screen most lie between 11 and 92 meV. One mean stands for them only roughly.", "Electrons, at the zone-boundary point k = (0.5, 0, 0.5): the conductivity mass is 6.5, and α uses ⟨√m⟩² = 9.4. Summed over the polar modes, α is 16.14, and with a mean phonon of 31 meV the length √(ħ/2mω) is 3.6 Å. The polaron is bound by 940 meV, and its mass is 28000. With the band's anisotropy, the coupling is taken to add to the polaron's mass as α = 22.06 would in a round band. By direction and band, the masses run from about 3.0 to 74 or more, so one mass stands for them only roughly. The polaron's binding and mass count as no value, since so strongly coupled a carrier may well trap itself and hop, which a large polaron's model doesn't describe.", "Holes, at the zone-boundary point k = (0, 0.5, 0): the conductivity mass is 5.5, and α uses ⟨√m⟩² = 5.8. Summed over the polar modes, α is 12.82, and with a mean phonon of 32 meV the length √(ħ/2mω) is 4.5 Å. The polaron is bound by 643 meV, and its mass is 2700. The polaron's binding and mass count as no value, since so strongly coupled a carrier may well trap itself and hop, which a large polaron's model doesn't describe."]}, "run_times": {"this_property": ["r²SCAN DFPT Γ-point phonons, permittivity and Born charges with their ground state (16 atoms, 30 k-points, further k-points of its own for the field's response): 38 s on 16 vCPUs (AMD EPYC).", "r²SCAN single point with band energies, 2 runs (16 atoms, 30 k-points, bands at 189 k-points): 15 to 16 s each on 16 vCPUs (AMD EPYC).", "Together these used 18 vCPU-minutes."]}}